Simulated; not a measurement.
{"formula": "NaAlP2O7", "space_group": "P2_1/c", "property": "elastic stiffness", "method": {"name": "r²SCAN, from the stresses under strains of about 1% with the atoms relaxed, at 0 K", "program": "dft", "known_error": "In our tests of r²SCAN on semiconductors and insulators without moments, the bulk modulus was typically 6% from the measured one (167 crystals), and the shear modulus 4%, mostly too high (57)."}, "notes": ["The constants are the independent ones, in Voigt's notation, with x along a and y in the plane of a and b.", "The first three moduli are a polycrystal's, as Hill's means of Reuss's and Voigt's bounds, and they give the sound speeds and the Debye temperature. The hydrostatic bulk modulus is a single crystal's, in the limit of zero pressure. The minimum conductivity is Cahill's estimate of what vibrations alone would carry in the same solid fully disordered, at high temperature, and isn't the crystal's.", "An elastically stable crystal can still have unstable vibrations.", "The remaining notes are on the crystal's structure and ground state.", "The gap in r²SCAN is typically 20 to 30% too narrow, by our tests."], "structure": {"cell": {"a": 7.209, "b": 7.679, "c": 9.326, "beta": 111.75}, "sites": [["Na", "4e", 0.2091, 0.0248, 0.2033], ["Al", "4e", 0.2395, 0.0098, 0.7529], ["P", "4e", 0.1708, 0.7925, 0.4546], ["P", "4e", 0.4267, 0.2454, 0.0479], ["O", "4e", 0.0242, 0.5837, 0.8444], ["O", "4e", 0.1426, 0.6037, 0.3993], ["O", "4e", 0.1876, 0.6947, 0.1209], ["O", "4e", 0.3067, 0.2095, 0.8794], ["O", "4e", 0.3134, 0.136, 0.6136], ["O", "4e", 0.3779, 0.6453, 0.9411], ["O", "4e", 0.5002, 0.5814, 0.3559]], "relaxed_in": "r²SCAN", "starting_structure": "a measured one from the Crystallography Open Database"}, "values": {"bulk_modulus_GPa": 98.4, "shear_modulus_GPa": 64.1, "young_modulus_GPa": 158, "poisson_ratio": 0.23, "elastically_stable": true, "elastic_constants_GPa": {"C11": 210, "C12": 53.9, "C13": 59.8, "C22": 136, "C23": 61.8, "C33": 211, "C44": 79.8, "C55": 54.8, "C66": 68.6, "C15": -7.8, "C25": -10.2, "C35": 9.4, "C46": -4.5}, "density_g_per_cm3": 3.1, "hydrostatic_bulk_modulus_GPa": 96.0, "bulk_modulus_bounds_GPa": [96.0, 101], "shear_modulus_bounds_GPa": [62.2, 66.0], "universal_anisotropy_index": 0.36, "bulk_over_shear_modulus": 1.54, "young_moduli_along_x_y_z_GPa": [181, 108, 172], "linear_compressibilities_along_x_y_z_per_TPa": [2.77, 5.27, 2.37], "longitudinal_sound_speed_km_per_s": 7.7, "transverse_sound_speed_km_per_s": 4.55, "mean_sound_speed_km_per_s": 5.04, "debye_temperature_K": 676, "minimum_lattice_thermal_conductivity_W_per_m_K": 1.9}, "measured": ["Measured on NaAlP2O7 (phase not stated): density 3.103 g/cm³ (monoclinic, X-ray density)."], "ground_state": {"method": "r²SCAN", "program": "dft", "energy_above_hull_meV_per_atom": 0, "magnetic_order": "none"}, "run_times": {"this_property": ["r²SCAN relaxation in a fixed cell for the elastic constants, 9 runs (44 atoms, 48 k-points): from 23 s (4 steps) to 53 s (6 steps) on 16 vCPUs (AMD EPYC), summing to 5.7 min."]}}